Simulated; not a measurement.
{"formula": "AuGeS", "space_group": "Pmn2_1", "property": "relaxed structure and formation energy", "method": {"name": "r²SCAN", "program": "dft", "known_error": "On compounds other than oxides and halides in our tests, it missed measured formation enthalpies by 0.06 eV per atom and volumes by 1.6% on average. Its competing phases and elements may have used any of our builds. Put on one zero, their energies agreed within 0.13 meV per atom in nine of ten, but about one magnetic run in fifty ended in another state."}, "notes": ["A learned potential took the relaxation's first steps, and DFT finished it. No distortion of lower symmetry was looked for, except any that an order of spins or orbitals brings, so the crystal may be unstable against one.", "The values with spin–orbit coupling rest on a further run, with no atom moved. All the others leave it out.", "The hull is built from a list of measured and predicted phases of these elements, in the same method. Most of those were relaxed by a learned potential and then loosely by DFT, which in a few left the potential's cell as it was.", "In our tests the cohesive energies of 22 transition metals missed by 0.4 eV per atom on average, and a compound carries its elements' errors in proportion.", "The states at the Fermi level are averaged over about 0.1 eV.", "The formation energy is relative to fcc Au, diamond Ge and orthorhombic S₈.", "Our list of phases has no other structure of this formula, so none was compared."], "structure": {"cell": {"a": 3.937, "b": 5.08, "c": 6.068}, "sites": [["Au", "2a", 0, 0.236, 0], ["Ge", "2a", 0, 0.0608, 0.3904], ["S", "2a", 0, 0.4282, 0.6104]], "relaxed_in": "r²SCAN", "before_relaxation": {"source": "a calculated one from the Alexandria database", "space_group": "Pmn2_1", "cell": {"a": 4.002, "b": 5.077, "c": 6.144}, "sites": [["Au", "2a", 0, 0.2406, 0], ["Ge", "2a", 0, 0.0595, 0.3902], ["S", "2a", 0, 0.4311, 0.6109]]}}, "values": {"formation_energy_eV_per_atom": -0.132, "energy_above_hull_meV_per_atom": 69, "cohesive_energy_eV_per_atom": 3.55, "band_gap_eV": 0.0, "states_at_fermi_level_per_eV_per_atom": 0.37, "unenhanced_sommerfeld_coefficient_mJ_per_K2_per_mol_of_atoms": 0.88, "density_g_per_cm3": 8.26, "volume_Å3_per_atom": 20.23, "magnetic_order": "none", "formation_energy_with_spin_orbit_eV_per_atom": -0.141, "band_gap_with_spin_orbit_eV": 0.0, "states_at_fermi_level_with_spin_orbit_per_eV_per_atom": 0.39, "dimensions_of_bonding": 3, "is_polar": true, "nearest_neighbours_Å": {"Ge–S": 2.29, "Au–Ge": 2.53}, "neighbours": {"Au": "3 Ge (1 at 2.53 and 2 at 2.57 Å) and 3 S (1 at 2.56 and 2 at 2.69 Å)", "Ge": "1 S at 2.29 Å and 3 Au (1 at 2.53 and 2 at 2.57 Å)", "S": "1 Ge at 2.29 Å and 3 Au (1 at 2.56 and 2 at 2.69 Å) [SGeAu₃ tetrahedron, angles 94 to 118°]"}, "shortest_distances_of_other_pairs_Å": {"Ge–Ge": 3.67, "Au–Au": 3.94}, "lowest_mixture_of_other_formulas": [{"formula": "GeS2", "space_group": "P2_1/c", "share_of_atoms": 0.5, "formation_energy_eV_per_atom": -0.402, "structure_is_from": "the Materials Project"}, {"formula": "Au", "share_of_atoms": 0.333}, {"formula": "Ge", "share_of_atoms": 0.167}], "energy_above_that_mixture_meV_per_atom": 69}, "notes_on_the_results": {"notes": ["Through its 3 S, Au shares corners with 6 Au (Au–S–Au 94 to 118°). That count leaves out Ge.", "No lower state came from starting with parallel spins."]}, "run_times": {"relaxation_and_ground_state": ["The learned potential PET-MAD, first guess at the structure, which DFT may not use (6 atoms): 12 s on 4 vCPUs (Intel Xeon).", "r²SCAN single point, 5 runs (6 atoms): from 10 s (280 k-points, light settings) to 19 s (756 k-points) on 4 vCPUs (AMD EPYC), summing to 74 s.", "r²SCAN relaxation (6 atoms, 320 k-points, 7 steps): 23 s on 4 vCPUs (AMD EPYC).", "r²SCAN relaxation (6 atoms, 756 k-points, 4 steps): 14 s on 16 vCPUs (AMD EPYC).", "r²SCAN single point with band energies (6 atoms, 360 k-points, bands at 315 k-points): 16 s on 16 vCPUs (AMD EPYC).", "r²SCAN single point with density of states (6 atoms, 180 k-points, 1,440-point k-mesh for the density of states): 31 s on 4 vCPUs (AMD EPYC).", "r²SCAN+SOC single point with density of states (6 atoms, 180 k-points, 1,440-point k-mesh for the density of states): 59 s on 16 vCPUs (AMD EPYC).", "Together these used 33 vCPU-minutes."]}}